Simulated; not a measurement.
{"formula": "Ce2Cu5Zn2", "space_group": "R-3m", "property": "Bader charges", "method": {"name": "r²SCAN, with Bader's analysis of the density", "program": "our DFT code", "known_error": "In our tests on over 100 crystals, our DFT code's and VASP's mean charges of an element differed by 0.01 e in the median, and by about 0.3 e at most, in perchlorates, where our DFT code's match a calculation with all the electrons."}, "notes": ["Sites are numbered by element in the order of the structure's list, and are given only where an element's atoms differ by 0.05 e or more.", "A Bader charge is not an oxidation state: in a salt it's usually smaller, and in an alloy it also counts how the atoms share the space.", "Our own script averages the atoms' charges, and gives any maximum of the density on a bond between two like atoms of a non-metal or metalloid to those atoms.", "Electrons between the atoms, as in an electride, count as an atom's unless the density has a maximum there.", "The remaining notes are on the crystal's structure and ground state.", "r²SCAN leaves the 4f electron of trivalent Ce at the Fermi level, which can make an insulator a metal. A partly filled 4f shell has several states in r²SCAN, and a calculation can end in one that is up to 0.1 eV per atom above the lowest.", "r²SCAN can give a metal moments that are too large, or that the real one lacks, and can choose the wrong order."], "caution": "The crystal's structure or ground state is in some doubt; see the notes after the results.", "structure": {"cell": {"a": 5.217, "c": 37.738}, "sites": [["Ce", "6c", 0, 0, 0.3475], ["Ce", "6c", 0, 0, 0.4452], ["Cu", "6c", 0, 0, 0.1119], ["Cu", "6c", 0, 0, 0.2228], ["Cu", "18h", 0.1649, 0.8351, 0.9421], ["Zn", "3a", 0, 0, 0], ["Zn", "9d", 0.5, 0, 0.5]], "relaxed_in": "r²SCAN", "starting_structure": "a calculated one from the Materials Project"}, "values": {"mean_charges_e": {"Ce": 1.25, "Cu": -0.4, "Zn": -0.26}, "charges_of_unlike_sites_e": {"Ce1": 1.08, "Ce2": 1.43, "Cu1": -0.36, "Cu2": -0.34, "Cu3": -0.43, "Zn1": -0.44, "Zn2": -0.2}, "mean_basin_volumes_Å3": {"Ce": 20.7, "Cu": 15.1, "Zn": 15.8}}, "ground_state": {"method": "r²SCAN", "program": "our DFT code", "energy_above_hull_meV_per_atom": 32, "magnetic_order": "ferrimagnetic", "kind_of_order_is_decided_in_this_method": false}, "notes_on_the_results": {"notes": ["The remaining notes are on the crystal's structure and ground state.", "The magnetic order is undecided, since the lowest states are too close to rank with confidence.", "The magnetic order is in doubt, since the runs that ranked the orders may have filled the orbitals differently.", "A distortion to a lower symmetry strains the crystal by up to 0.3% and shifts atoms by up to 0.02 Å, which is averaged out in the structure that is given."]}, "run_times": {"this_property": ["Our DFT code, r²SCAN single point with Bader charges, with its SCF unconverged (36 atoms, 196 k-points, spin-polarised): 86 min on 16 vCPUs (AMD EPYC).", "Our DFT code, r²SCAN single point with Bader charges (36 atoms, 196 k-points, spin-polarised): 2.8 h on 32 vCPUs (Intel Xeon).", "Together these used 111 vCPU-hours."]}}